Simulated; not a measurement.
{"formula": "Tl3Ho2TmSe6", "space_group": "C2/m", "property": "relaxed structure and formation energy", "method": {"name": "r²SCAN+rVV10", "program": "our DFT code"}, "notes": ["A learned potential took the relaxation's first steps, and DFT finished it. No distortion of lower symmetry was looked for, except any that an order of spins or orbitals brings, so the crystal may be unstable against one.", "The values with spin–orbit coupling rest on a further run, with no atom moved. All the others leave it out. In our tests on six compounds, our DFT code and VASP differed by 0.01 eV per atom on average in the coupling's effect on the formation energy.", "The hull is built from a list of measured and predicted phases of these elements, in the same method. Most of those were relaxed by a learned potential and then loosely by DFT, which in a few left the potential's cell as it was.", "A label such as Tl1 counts that element's sites, in the structure's order.", "Our list of phases has no other structure of this formula, so none was compared.", "Ho and Tm are calculated as trivalent, with their 4f electrons held in the core, so those moments and levels are left out. Their PAW files are pslibrary's, regenerated with an added f projector that was set by agreement with VASP.", "Holding 4f in the core leaves false steps in formation energy from one lanthanide to the next. The energy above the hull mostly cancels these steps. A frozen 4f shell overstates the lanthanides' contraction. In our r²SCAN tests against measured cells, insulators' volumes were typically 2% too large with Pr or Nd and 1 to 2% too small with Dy to Tm, against 0.5% too large with Y, La or Lu. Tm's empty 4f level may really lie below the conduction band, and narrow the gap.", "The gap in r²SCAN+rVV10 is typically 20 to 30% too narrow, by our tests.", "With spin–orbit coupling a gap in r²SCAN+rVV10 is usually too narrow, so it needn't be nearer the real one than the gap without.", "Its values with spin–orbit coupling are our DFT code's without it, plus the changes that VASP finds in r²SCAN, since our DFT code can't add it with our PAW files that hold 4f electrons in the core."], "values": {"formation_energy_eV_per_atom": -1.603, "energy_above_hull_meV_per_atom": 0, "band_gap_eV": 1.39, "gap_is_direct": false, "least_direct_gap_eV": 1.87, "density_g_per_cm3": 7.84, "volume_Å3_per_atom": 27.98, "magnetic_order_without_4f_moments": "none", "formation_energy_with_spin_orbit_eV_per_atom": -1.568, "band_gap_with_spin_orbit_eV": 1.26, "least_direct_gap_with_spin_orbit_eV": 1.63, "dimensions_of_bonding": 3, "is_polar": false, "nearest_neighbours_Å": {"Tm–Se": 2.83, "Ho–Se": 2.84, "Tl–Se": 3.28}, "neighbours": {"Tl1": "6 Se (4 at 3.28 and 2 at 3.29 Å) [TlSe₆ octahedron, angles 77 to 103°]", "Tl2": "6 Se (4 at 3.28 and 2 at 3.29 Å) [TlSe₆ octahedron, angles 77 to 103°]", "Ho": "6 Se (2 at 2.84 and 4 at 2.85 Å) [HoSe₆ octahedron]", "Tm": "6 Se at 2.83 Å [TmSe₆ octahedron]", "Se1": "1 Tm at 2.83 Å, 2 Ho at 2.85 Å and 3 Tl (2 at 3.28 and 1 at 3.29 Å)", "Se2": "1 Tm at 2.83 Å, 2 Ho at 2.84 and 2.85 Å and 3 Tl (2 at 3.28 and 1 at 3.29 Å)"}, "lowest_mixture_of_other_formulas": [{"formula": "TlHoSe2", "space_group": "R-3m", "share_of_atoms": 0.667, "formation_energy_eV_per_atom": -1.606, "structure_is_from": "the Materials Project"}, {"formula": "TlTmSe2", "space_group": "R-3m", "share_of_atoms": 0.333, "formation_energy_eV_per_atom": -1.597, "structure_is_from": "the Materials Project"}], "energy_above_that_mixture_meV_per_atom": 0}, "structure": {"cell": {"a": 7.096, "b": 12.292, "c": 8.054, "beta": 107.08}, "sites": [["Tl", "2a", 0, 0, 0], ["Tl", "4g", 0, 0.3328, 0], ["Ho", "4h", 0, 0.1666, 0.5], ["Tm", "2d", 0, 0.5, 0.5], ["Se", "4i", 0.2371, 0, 0.7044], ["Se", "8j", 0.2336, 0.3344, 0.7038]], "relaxed_in": "r²SCAN+rVV10", "before_relaxation": {"source": "a calculated one from the Alexandria database", "space_group": "C2/m", "cell": {"a": 7.201, "b": 12.473, "c": 8.14, "beta": 107.15}, "sites": [["Tl", "2a", 0, 0, 0], ["Tl", "4g", 0, 0.3328, 0], ["Ho", "4h", 0, 0.1666, 0.5], ["Tm", "2d", 0, 0.5, 0.5], ["Se", "4i", 0.2365, 0, 0.7029], ["Se", "8j", 0.2331, 0.3344, 0.7024]]}}, "notes_on_the_results": {"notes": ["Through its 6 Se, each Tl shares edges with 6 Tl, 4 Ho and 2 Tm, and corners with 4 Ho and 2 Tm. Through its 6 Se, Ho shares edges with 6 Tl, 3 Ho and 3 Tm, and corners with 6 Tl. Through its 6 Se, Tm shares edges with 6 Tl and 6 Ho, and corners with 6 Tl.", "The formation energy is relative to hcp Tl, hcp Ho (taken without spin, though weak 5d moments would lower that metal by about 20 meV per atom in r²SCAN with 4f frozen), hcp Tm (taken without spin, though weak 5d moments would lower that metal by about 25 meV per atom in r²SCAN with 4f frozen) and trigonal Se.", "No moments survive from a start with parallel spins.", "The band gap is indirect, from the zone-boundary point k = (0, 0, 0.5) to a point near k = (0.11, 1, −0.04). The least direct gap lies at the zone-boundary point k = (0, 0, 0.5). Here k is in the reciprocal axes of the conventional cell.", "In VASP's r²SCAN, the gap with spin–orbit coupling is 1.32 eV, against 1.44 eV without it. Its band edges weren't searched for again with spin–orbit coupling, so its gap with that may be too wide."], "on_the_method": {"known_error": "On compounds with a large volume per atom in our tests, it missed measured formation enthalpies by 0.06 eV per atom and volumes by 1.7% on average. Its competing phases and elements may have used any of our builds. Put on one zero, their energies agreed within 0.13 meV per atom in nine of ten, but about one magnetic run in fifty ended in another state."}}, "run_times": {"relaxation_and_ground_state": ["The learned potential PET-OMat, first guess at the structure, which DFT may not use (12 atoms): 8 s on 4 vCPUs (Intel Xeon).", "Our DFT code, r²SCAN+rVV10 single point (12 atoms, 30 k-points, spin-polarised): 21 s on 4 vCPUs (Intel Xeon).", "Our DFT code, r²SCAN+rVV10 relaxation, 2 runs (12 atoms): 11 s (30 k-points, 5 steps) and 20 s (108 k-points, 3 steps) on 16 vCPUs (Intel Xeon).", "Our DFT code, r²SCAN+rVV10 single point with band energies, 3 runs (12 atoms, 30 k-points): from 13 s (bands at 34 k-points) to 19 s (bands at 62 k-points) on 16 vCPUs (Intel Xeon), summing to 50 s."]}}